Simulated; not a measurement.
{"formula": "AlF3", "space_group": "P4/nmm", "property": "point defect", "of": {"defect": "interstitial F"}, "method": {"name": "r²SCAN supercell at one k-point, searched from several starting structures in PBEsol, relaxed in VASP, given its energies by single points in our DFT code, corrected for its size, and set against HSE06's band edges", "program": "VASP 6.6.1 for the supercells' structures, with our DFT code for their energies, our DFT code for the band edges and the permittivity, and pydefect 0.10.1 for the correction", "known_error": "This sort of defect wasn't checked systematically, but donors' levels deeper than 0.1 eV were 0.4 eV from measured ones on average, and anion vacancies' 0.6 eV; formation energies were 0.5 eV off for Schottky and Frenkel pairs, nearly all in halides, and a like calculation of neutral oxygen vacancies was 0.8 eV off. All those tests but the oxygen vacancies' had VASP's energies for the supercells, and not our DFT code's. The cells weren't relaxed again in our DFT code, which would usually change the energies only slightly. A capture's relaxation and emission peak are more sensitive to that."}, "notes": ["Charges from +1 to −1 were calculated, in a supercell of 128 atoms whose images lie 12.5 Å apart. There, at one mean-value k-point, away from Γ, VASP relaxed 13 defect structures with PBEsol, and then, with r²SCAN, the best at each charge that the defect held. A relaxation stops, often at its first step in the second functional, once it is predicted to gain under 4 meV more in the first or 8 meV in the second, and that gain is counted. One that runs out of steps may have up to 50 meV left. The size correction (after Kumagai and Oba) uses a static permittivity of 4.4 to 4.8 by axis.", "The remaining notes are on the crystal's structure and ground state.", "A real form can lie above another if it is made at high pressure or temperature. DFT can also misrank two forms, as r²SCAN puts rutile above anatase, and hcp Co above bcc.", "The gap of a halide in r²SCAN is typically 25 to 35% too narrow, by our tests."], "caution": "Some of these results are doubtful; see the notes after them.", "values": {"host_band_gap_eV": 10.03, "stable_charges": [1, 0, -1], "transition_levels": [{"charges": "+1/0", "above_valence_band_eV": 1.37, "below_conduction_band_eV": 8.65}, {"charges": "0/-1", "above_valence_band_eV": 3.76, "below_conduction_band_eV": 6.26}], "formation_energy_with_fermi_level_at_valence_band_top_eV": {"+1": 0.98, "0": 2.35, "-1": 6.11}, "formation_energy_with_fermi_level_in_mid_gap_eV": 1.1, "growth_for_these_energies": {"favours_the_defect": "most", "chemical_potentials_from_elements_at_0_K_eV": {"F": -1.09}, "in_equilibrium_with": ["F₂ gas at 1000 K and 1 bar"]}, "opposite_growth": {"chemical_potentials_from_elements_at_0_K_eV": {"F": -5.13}, "in_equilibrium_with": ["elemental Al"], "adds_to_formation_energy_eV": 4.04}, "unpaired_electrons": {"+1": null, "0": 1, "-1": 0}, "capture_of_a_carrier": {"charge_before": 0, "captures": "electron", "zero_phonon_line_eV": 6.27, "relaxation_energy_eV": 2.87, "mean_phonon_energy_meV": null, "huang_rhys_factor": null, "classical_barrier_to_nonradiative_capture_eV": null, "emission_peak_if_radiative_eV": 3.39, "emission_width_at_300_K_eV": 1.13}}, "structure": {"origin_choice": 2, "cell": {"a": 10.2, "c": 7.188}, "sites": [["Al", "2c", 0.25, 0.25, 0.0907], ["Al", "2c", 0.25, 0.25, 0.5876], ["Al", "4d", 0, 0, 0], ["Al", "8i", 0.25, 0.5864, 0.6715], ["F", "2c", 0.25, 0.25, 0.3378], ["F", "2c", 0.25, 0.25, 0.8412], ["F", "4f", 0.75, 0.25, 0.2448], ["F", "8h", 0.1267, 0.8733, 0.5], ["F", "8i", 0.25, 0.0764, 0.5887], ["F", "8j", 0.1212, 0.1212, 0.0909], ["F", "16k", 0.0516, 0.6225, 0.1629]], "relaxed_in": "r²SCAN", "starting_structure": "a measured one from the Crystallography Open Database"}, "ground_state": {"method": "r²SCAN", "program": "our DFT code", "energy_above_hull_meV_per_atom": 23, "magnetic_order": "none"}, "notes_on_the_results": {"notes": ["Aligned by the mean electrostatic potential, HSE06's valence-band top lies 1.17 eV below r²SCAN's, and its conduction-band bottom 0.25 eV above r²SCAN's, whose gap is 8.61 eV with the supercell's settings. Unless it is said below, a deep level stays put while those edges move, so its depth changes by that edge's shift.", "The formation energies and levels are from single points in our DFT code with r²SCAN, at the same k-point, on the structures that VASP relaxed: the perfect cell's and the defect's at charges of +1, 0 and −1. The elements' energies are our DFT code's too, as the chemical potentials are. The structures, the spins, the orbitals that decide which states count and the relaxation that follows a capture are VASP's. So are r²SCAN's own gap and band edges above, and the energy by which the perfect crystal traps a carrier, which therefore compares only roughly with the energies here.", "At a charge of −1, it has 1 Al at 1.73 Å, and one F atom has moved 0.8 Å away from it. At a charge of 0, with one unpaired electron and 90% of the atoms' spin on two F, it has 1 Al at 1.82 Å and 2 F at 1.86 to 2.20 Å, and one F atom has moved 1.0 Å away from it. At a charge of +1, with two unpaired electrons and 51% of the atoms' spin on one F, it has 2 F at 1.95 Å.", "From its element at 0 K, whatever else that would form, it costs 1.09 eV less.", "At a charge of 0 the defect can capture an electron from the conduction-band bottom, which frees 6.27 eV. The atoms then move, and give 2.87 eV to phonons, so the emission peaks at 3.39 eV. Of that relaxation, 0.60 eV is the correction for the cell's size, mostly for the ions' polarisation beyond it. The motion and its forces are only those within the cell. By the forces that set off that motion, the phonons' mean energy is 70 meV, and so the Huang–Rhys factor is 41. That makes the band 1.06 eV wide at half its height in the cold, and 1.13 eV at 300 K. The two states' parabolas cross 1.0 eV up, which is the classical barrier to capture without light. Any error in HSE06's gap passes into these energies. The atoms' path between the two charges isn't known, so the phonons' energy, the Huang–Rhys factor and the barrier can't be trusted. In our tests in GaN, this method's emission peaks were 0.15 to 0.9 eV too low.", "The spin isn't settled, since with no unpaired electrons the charge of +1 lies only about 0.11 eV higher than with two.", "F₂ is taken as no richer than at 1000 K and 1 bar, and all else is at 0 K. With the Fermi level less than 3.91 eV below the conduction-band bottom its energy is below zero, so it would form until it had pushed the Fermi level back.", "By this method, the last hole at a charge of +1 is bound hardly more deeply, if at all, than one that traps itself in the perfect crystal, which gains 1.93 eV with its self-interaction avoided. So it may belong or pass to the host, and that charge may not be stable. Each charge's spin was chosen at a k-point that splits degenerate levels, and in PBEsol unless another came close there, so a higher one may be the true one. Only its likeliest places were calculated, so a lower one may have been missed. Only the nearest neighbours are listed, so longer bonds may be left out. HSE06 often makes so wide a gap too narrow, by a few tenths of an eV or, in the widest, by over 2 eV, so levels may lie further from one edge or both than is given, and one just inside the true gap may be missed. The edges' error also passes into the formation energies of charged states, and of those with a shallow or localised carrier.", "The remaining notes are on the crystal's structure and ground state.", "The crystal lies 23 meV per atom above another structure of this formula, a measured one (COD 1000467) in space group R-3c."]}, "run_times": {"this_property": ["Our DFT code, r²SCAN single point, 5 runs: from 34 s (64 atoms, 16 k-points) to 1.8 min (129 atoms, 1 k-point, spin-polarised) on 4 vCPUs, summing to 6.8 min.", "Our DFT code, HSE06 single point (64 atoms, 8 k-points): 1.8 min on 32 vCPUs (AMD EPYC).", "Our DFT code, r²SCAN single point with band energies (64 atoms, 36 k-points, bands at 4 k-points): 17 s on 16 vCPUs (AMD EPYC).", "Our DFT code, r²SCAN DFPT Γ-point phonons, permittivity and Born charges with their ground state (64 atoms, 16 k-points, further k-points of its own for the field's response): 3.8 min on 16 vCPUs (AMD EPYC).", "pydefect, finite-size charge corrections, 16 runs: 2 to 3 s each on 4 vCPUs (AMD EPYC), summing to 38 s.", "Its runs, timed or not, include those on the perfect crystal, and any on an element, but not those behind its hull of competing phases."]}}